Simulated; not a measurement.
{"formula": "Sr3Ru2O7", "space_group": "Ccce", "property": "Bader charges", "method": {"name": "r²SCAN, with Bader's analysis of the density", "program": "our DFT code", "known_error": "In our tests on over 100 crystals, our DFT code's and VASP's mean charges of an element differed by 0.01 e in the median, and by about 0.3 e at most, in perchlorates, where our DFT code's match a calculation with all the electrons."}, "notes": ["Sites are numbered by element in the order of the structure's list, and are given only where an element's atoms differ by 0.05 e or more.", "A Bader charge is not an oxidation state: in a salt it's usually smaller, and in an alloy it also counts how the atoms share the space.", "Our own script averages the atoms' charges, and gives any maximum of the density on a bond between two like atoms of a non-metal or metalloid to those atoms.", "Electrons between the atoms, as in an electride, count as an atom's unless the density has a maximum there.", "The remaining notes are on the crystal's structure and ground state.", "Without a U, r²SCAN can turn an insulating oxide or halide with moments into a metal.", "r²SCAN can give a metal moments that are too large, or that the real one lacks, and can choose the wrong order."], "caution": "The crystal's structure or ground state is in some doubt; see the notes after the results.", "structure": {"origin_choice": 2, "cell": {"a": 5.531, "b": 20.583, "c": 5.531}, "sites": [["Sr", "4a", 0, 0.25, 0.25], ["Sr", "8f", 0, 0.0644, 0.25], ["Ru", "8f", 0, 0.6531, 0.25], ["O", "4b", 0, 0.25, 0.75], ["O", "8f", 0, 0.5555, 0.25], ["O", "16i", 0.2142, 0.154, 0.036]], "relaxed_in": "r²SCAN", "starting_structure": "a calculated one from the Materials Project"}, "values": {"mean_charges_e": {"Sr": 1.61, "Ru": 1.83, "O": -1.21}, "charges_of_unlike_sites_e": {"O1": -1.17, "O2": -1.31, "O3": -1.17}, "mean_basin_volumes_Å3": {"Sr": 16.1, "Ru": 10.3, "O": 12.6}}, "ground_state": {"method": "r²SCAN", "program": "our DFT code", "energy_above_hull_meV_per_atom": 0, "magnetic_order": "ferromagnetic", "kind_of_order_is_decided_in_this_method": false}, "notes_on_the_results": {"notes": ["The remaining notes are on the crystal's structure and ground state.", "The magnetic order is undecided, since the lowest states are too close to rank with confidence.", "The ground state leaves out spin–orbit coupling, which is strong on Ru, and can change or remove the moments, and with them the order and any gap."]}, "run_times": {"this_property": ["Our DFT code, r²SCAN single point with Bader charges (24 atoms, 320 k-points, spin-polarised): 53 s on 16 vCPUs (AMD EPYC)."]}}